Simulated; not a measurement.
{"formula": "Mg3As2", "space_group": "Ia-3", "property": "point defect", "of": {"defect": "C on As's site", "site": ["As", "8a", 0, 0, 0]}, "method": {"name": "HSE06 supercell at one k-point, with the atoms held where r²SCAN left them after a search in PBEsol, and corrected for its size", "program": "VASP 6.6.1, with our DFT code for the band gap and the permittivities, and pydefect 0.10.1 for the correction", "known_error": "Only two deep acceptors' levels were checked, which were 0.06 and 0.13 eV deeper than measured; it binds localised holes less deeply than our study in r²SCAN, by up to 2 eV in the widest gaps."}, "notes": ["Only the nearest neighbours are listed, so longer bonds may be left out.", "A shallow level's depth isn't the hybrid's own, since the model takes its mass and permittivity from the study in r²SCAN.", "The remaining notes are on the crystal's structure and ground state.", "The gap in r²SCAN is typically 20 to 30% too narrow, by our tests."], "values": {"host_band_gap_eV": 2.05, "stable_charges": [0, -1], "further_charges_may_be_stable": true, "transition_levels": [{"charges": "0/-1", "above_valence_band_eV": 0.13, "below_conduction_band_eV": 1.92, "kind": "shallow acceptor"}]}, "structure": {"cell": {"a": 12.362}, "sites": [["Mg", "48e", 0.105, 0.1357, 0.6295], ["As", "8a", 0, 0, 0], ["As", "24d", 0.2722, 0, 0.25]], "relaxed_in": "r²SCAN", "starting_structure": "a calculated one from the Materials Project"}, "ground_state": {"method": "r²SCAN", "program": "our DFT code", "energy_above_hull_meV_per_atom": 0, "magnetic_order": "none"}, "notes_on_the_results": {"notes": ["Charges from +1 to −1 were calculated, in a supercell of 80 atoms whose images lie 12.4 Å apart. There, at one mean-value k-point, away from Γ, VASP relaxed eleven defect structures with PBEsol, and then, with r²SCAN, the best at each charge that the defect held. A relaxation stops, often at its first step in the second functional, once it is predicted to gain under 4 meV more in the first or 8 meV in the second, and that gain is counted. One that runs out of steps may have up to 50 meV left. The size correction (after Kumagai and Oba) uses a static permittivity of 11.7. Of two sites it is on the one that is lowest at a charge of −1, by 0.10 eV in PBEsol. Its other charges were started only there, and on another site its levels may differ.", "VASP then ran HSE06 on two of the defect's structures and on the perfect cell, with the atoms held. Those are the states that were stable in r²SCAN or might become so, and the hybrid hasn't tested any other charge. The valence-band top is the perfect cell's highest level, moved by r²SCAN's step from its k-point to the true top, and the gap of 2.1 eV is HSE06's by our DFT code.", "As the Fermi level rises through the gap, the defect's charge goes from 0 to −1. (0/−1) is shallow: no deeper state of its hole was found, and a hydrogen-like model with a calculated band mass of 1.3 free-electron masses binds it by roughly 0.13 eV. No positive state was found to be stable in the gap (but no starting structure put a second hole into the first one's distortion).", "Counting from the valence-band top, the study from r²SCAN's energies, in the same gap, has (0/−1) at 0.25 eV. That study's energy at a charge of 0 isn't plain r²SCAN's, whose self-interaction tends to spread a carrier. The trapped hole's energy is taken from its orbital, as calculated in the same structure without that carrier.", "At a charge of −1, it has 6 Mg at 2.28 Å, where As had 6 Mg at 2.66 Å."]}, "run_times": {"this_property": ["Our DFT code, r²SCAN single point (40 atoms, 3×3×3 k-mesh): 24 s on 4 vCPUs (Intel Xeon).", "Our DFT code, HSE06 single point (40 atoms, 2×2×2 k-mesh): 64 s on 32 vCPUs (Intel Xeon).", "Our DFT code, r²SCAN single point with band energies (40 atoms, 3×3×3 k-mesh, bands at 4 k-points): 10 s on 16 vCPUs (Intel Xeon).", "Our DFT code, r²SCAN DFPT Γ-point phonons, permittivity and Born charges with their ground state (40 atoms, 3×3×3 k-mesh, further k-points of its own for the field's response): 2.6 min on 16 vCPUs (AMD EPYC).", "pydefect, finite-size charge corrections, 17 runs: 2 to 3 s each on 4 vCPUs, summing to 43 s.", "Its runs, timed or not, include those on the perfect crystal, and the semilocal search for the defect's structures."]}}